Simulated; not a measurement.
{"formula": "CaCO3", "space_group": "R-3c", "property": "relaxed structure and ground state", "method": {"name": "AM05", "program": "VASP 6.6.1", "in_general": "The crystal is relaxed with density functional theory in VASP, a plane-wave PAW code, using AM05, a GGA functional, with spin. DFT starts from a learned potential's guess (PET-MAD or PET-OMat) where that lies near the starting structure, and from the starting structure too where the guess goes far. A few collinear magnetic orders are tried wherever a moment survives, and the relaxation keeps the starting symmetry unless such an order lowers it. All this is at 0 K, for perfectly ordered crystals, without zero-point energy, spin–orbit coupling, a Hubbard U or long-range dispersion forces. VASP gives the energies, forces and stresses, and our own optimiser moves the atoms and the cell, with the stress corrected for the finite cutoff."}, "structure": {"cell": {"a": 5.004, "c": 17.07}, "sites": [["Ca", "6b", 0, 0, 0], ["C", "6a", 0, 0, 0.25], ["O", "18e", 0.2579, 0, 0.25]], "relaxed_in": "AM05", "starting_structure": "a measured one from the Crystallography Open Database", "before_relaxation": {"space_group": "R-3c", "cell": {"a": 4.988, "c": 17.061}, "sites": [["Ca", "6b", 0, 0, 0], ["C", "6a", 0, 0, 0.25], ["O", "18e", 0.2567, 0, 0.25]]}}, "values": {"volume_Å3_per_atom": 12.34, "density_g_per_cm3": 2.69, "band_gap_eV": 5.07, "least_direct_gap_eV": 5.14, "magnetic_order": "none"}, "measured": ["Measured at 297 K: a = 4.988 Å and c = 17.061 Å (Markgraf and Reeder, American Mineralogist 70, 590, 1985; COD 9000965). The relaxed volume is 0.7% larger. In the measured cell, the relaxed fractional coordinates put every atom within 0.01 Å of its measured place."], "notes_on_the_results": {"notes": ["Relaxed CaCO₃: space group R-3c, 10 atoms in the primitive cell, 12.34 Å³ per atom, 2.69 g/cm³", "Neighbours: Ca has 6 O at 2.36 Å [CaO₆ octahedron]. C has 3 O at 1.29 Å. O has 1 C at 1.29 Å and 2 Ca at 2.36 Å.", "Elemental C couldn't be calculated in AM05, so there is no formation energy.", "Elemental O couldn't be calculated in AM05, so there is no formation energy.", "Magnetism: no moments survive from a start with parallel spins.", "Band gap (AM05): 5.07 eV, indirect, from the zone-boundary point k = (0, 0.5, 1) to a point near k = (0, 0, 1.16). The least direct gap is 5.14 eV, at the zone-boundary point k = (0, 0.5, 1). Here k is in the reciprocal axes of the conventional cell."]}, "run_times": {"this_calculation": ["VASP, AM05 single point, 2 runs (10 atoms): 26 s (50 k-points, spin-polarised, light settings) and 38 s (196 k-points) on 16 vCPUs (AMD EPYC).", "The learned potential PET-OMat, finite-difference Hessian to precondition DFT's relaxation (10 atoms): 10 s on 4 vCPUs (Intel Xeon).", "VASP, AM05 relaxation (10 atoms, 50 k-points, 3 steps): 40 s on 16 vCPUs (Intel Xeon).", "VASP, AM05 single point with band energies (10 atoms, 108 k-points, bands at 78 k-points): 59 s on 16 vCPUs (Intel Xeon).", "Together these used 44 vCPU-minutes."]}}